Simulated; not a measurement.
{"material": "amorphous Hf₀.₆La₀.₄O₁.₅₄N₀.₁₇ on GaAs", "family": "amorphous insulators on silicon, germanium and other cubic channels", "design": {"channel": "GaAs", "host": "Hf", "guest": "La", "share": 0.4, "nitrogen": 0.1}, "what": "one periodic stack of amorphous Hf₀.₆La₀.₄O₁.₅₄N₀.₁₇ and GaAs(001), with two interfaces", "formula": "Ga48Hf27La18As40N8O81", "method": "A stack is periodic, with two abrupt interfaces on GaAs(001), and has no native oxide, interlayer, hydrogen or fixed charge. Both of the channel's faces end in Ga. The insulator has just enough extra anions to take the electrons of the faces' cut bonds. The insulator was melted and quenched between the faces by the learned potential PET-MAD, with every mass set to 25 u, under restraints that keep the channel whole, its back bonds free of anions, the anions apart and the film unpolarised. Then r²SCAN relaxed it for up to about eight steps at one k-point, with the channel's inner planes held, and lined up the two sides by the potentials at their atoms. The insulator's edges are medians over 6 cells of the glass alone, which PET-MAD quenched and r²SCAN relaxed. They are from PBE0 with 1/ε∞ of exact exchange, in one snapshot of PET-MAD's zero-point and 300 K vibrations. The channel's edges are HSE06's at r²SCAN's lattice, with the valence edge raised as spin–orbit coupling raises r²SCAN's. The code is our DFT code, but for the channel's lattice and spin–orbit shift and the glass's ε∞, which are VASP's.", "check_against_measurements": {"summary": "This method failed its check, against internal photoemission from one group on 12 channels and photoemission from seven groups on silicon. Between channels, a change in the insulator's conduction edge over the channel's valence edge was 0.68 eV off (root mean square), where 0.5 was allowed and predicting no change gives 0.70. A change of insulator was 0.69 eV off for electrons, against 0.64, and 0.87 for holes, against 0.92. Without silica, both were about twice as far off as predicting no change. Against internal photoemission, the conduction edges of insulators other than silica lay 0.5 eV too low on silicon, on average, and 0.5 eV too high on germanium. Barriers for holes were 0.7 eV too high on average, and Al₂O₃'s and HfO₂'s on silicon 0.9 to 2.3 eV too high. Nine of the alloy channels weren't compared, SiGe among them. The channel's gap, which the barrier for electrons subtracts, is unchecked, as are the density, the permittivity and the bonds.", "properties": {}}, "caveats": ["The potential feels no long-range field, and it sets where the ions near the interface end up, and so the interface's dipole. Melting eight pairs again in r²SCAN moved their mean barriers by up to 0.7 eV, and the standard errors leave that out.", "A stack has a gap if r²SCAN gives it over 0.3 eV at its one k-point. The others are averaged in, and the mean is unsound if they are the majority.", "By our own rule, a cell is partly crystallised if its cations' strongest Bragg peak is over half a perfect crystal's. Glassy ones have 0.15 to 0.4 of it, and some lie between.", "The hybrid's gaps of these glasses can miss those of real films by about 2 eV either way. Silica's is 9.9 eV against a measured 8.9 (Afanas'ev and Stesmans, 2000)."], "this_stack": {"electron_barrier_ev": 1.885, "hole_barrier_ev": 1.726, "r2scan_gap_at_one_k_point_ev": 1.629}, "mean_of_all_stacks": {"electron_barrier_ev": 1.958, "hole_barrier_ev": 1.652, "percent_with_a_gap": 90.0}, "partly_crystallised": false, "strongest_bragg_peak_of_the_cations": 0.201, "mean_atom_of_the_channel_faces": {"bonds_to_insulator_anions": 1.938, "bonds_to_insulator_cations": 0.0, "bonds_along_the_face": 0.0, "share_with_under_four_bonds": 0.062}, "largest_force_left_ev_angstrom": 0.064, "quench_ps": 14.1, "structure_from_learned_potential": {"lattice_angstrom": [[11.336, 0.0, 0.0], [0.0, 11.336, 0.0], [0.0, 0.0, 31.782]], "sites_fractional": [["Ga", 0.0386, 0.0506, 0.4591], ["Ga", 0.2536, 0.2403, 0.4524], ["Ga", 0.0033, 0.5097, 0.4435], ["Ga", 0.2049, 0.6965, 0.4359], ["Ga", 0.5097, 0.9737, 0.4406], ["Ga", 0.7783, 0.2789, 0.4551], ["Ga", 0.5166, 0.5494, 0.451], ["Ga", 0.7287, 0.7452, 0.4473], ["As", 0.1302, 0.3696, 0.4052], ["As", 0.3763, 0.1175, 0.4047], ["As", 0.122, 0.8841, 0.4081], ["As", 0.3753, 0.6248, 0.3992], ["As", 0.6223, 0.3795, 0.4093], ["As", 0.8838, 0.1328, 0.4099], ["As", 0.6326, 0.8671, 0.395], ["As", 0.8694, 0.6295, 0.4012], ["Ga", 0.0032, 0.2517, 0.3585], ["Ga", 0.2497, 0.9998, 0.3585], ["Ga", 0.9971, 0.7552, 0.3585], ["Ga", 0.2486, 0.4933, 0.3568], ["Ga", 0.5001, 0.2507, 0.3605], ["Ga", 0.757, 0.0051, 0.3575], ["Ga", 0.4984, 0.7502, 0.3539], ["Ga", 0.746, 0.4978, 0.3588], ["As", 0.125, 0.125, 0.3121], ["As", 0.375, 0.375, 0.3121], ["As", 0.125, 0.625, 0.3121], ["As", 0.375, 0.875, 0.3121], ["As", 0.625, 0.125, 0.3121], ["As", 0.875, 0.375, 0.3121], ["As", 0.625, 0.625, 0.3121], ["As", 0.875, 0.875, 0.3121], ["Ga", 0.0, 0.0, 0.2675], ["Ga", 0.25, 0.25, 0.2675], ["Ga", 0.0, 0.5, 0.2675], ["Ga", 0.25, 0.75, 0.2675], ["Ga", 0.5, 0.0, 0.2675], ["Ga", 0.75, 0.25, 0.2675], ["Ga", 0.5, 0.5, 0.2675], ["Ga", 0.75, 0.75, 0.2675], ["As", 0.125, 0.375, 0.2229], ["As", 0.375, 0.125, 0.2229], ["As", 0.125, 0.875, 0.2229], ["As", 0.375, 0.625, 0.2229], ["As", 0.625, 0.375, 0.2229], ["As", 0.875, 0.125, 0.2229], ["As", 0.625, 0.875, 0.2229], ["As", 0.875, 0.625, 0.2229], ["Ga", 0.0, 0.25, 0.1783], ["Ga", 0.25, 0.0, 0.1783], ["Ga", 0.0, 0.75, 0.1783], ["Ga", 0.25, 0.5, 0.1783], ["Ga", 0.5, 0.25, 0.1783], ["Ga", 0.75, 0.0, 0.1783], ["Ga", 0.5, 0.75, 0.1783], ["Ga", 0.75, 0.5, 0.1783], ["As", 0.125, 0.125, 0.1338], ["As", 0.375, 0.375, 0.1338], ["As", 0.125, 0.625, 0.1338], ["As", 0.375, 0.875, 0.1338], ["As", 0.625, 0.125, 0.1338], ["As", 0.875, 0.375, 0.1338], ["As", 0.625, 0.625, 0.1338], ["As", 0.875, 0.875, 0.1338], ["Ga", 0.9992, 0.0016, 0.0914], ["Ga", 0.2503, 0.25, 0.0877], ["Ga", 0.0043, 0.4957, 0.088], ["Ga", 0.254, 0.7467, 0.0907], ["Ga", 0.4996, 0.0008, 0.0885], ["Ga", 0.7483, 0.2515, 0.0873], ["Ga", 0.5098, 0.4924, 0.0889], ["Ga", 0.7514, 0.7478, 0.089], ["As", 0.1269, 0.3733, 0.0402], ["As", 0.3786, 0.1286, 0.0416], ["As", 0.1362, 0.8854, 0.0489], ["As", 0.3799, 0.6174, 0.0481], ["As", 0.6382, 0.3811, 0.0376], ["As", 0.8734, 0.1169, 0.0444], ["As", 0.6163, 0.865, 0.0453], ["As", 0.8848, 0.6279, 0.0439], ["Ga", 0.0183, 0.2172, 0.0002], ["Ga", 0.2334, 0.0193, 0.999], ["Ga", 0.9958, 0.7816, 0.0073], ["Ga", 0.2792, 0.4907, 0.9994], ["Ga", 0.4777, 0.2801, 0.9979], ["Ga", 0.758, 0.9696, 0.004], ["Ga", 0.5134, 0.715, 0.0003], ["Ga", 0.7517, 0.5427, 0.9916], ["O", 0.2836, 0.1128, 0.573], ["Hf", 0.8383, 0.0258, 0.8442], ["La", 0.0973, 0.1199, 0.5652], ["O", 0.1212, 0.5425, 0.6804], ["O", 0.6283, 0.6305, 0.977], ["O", 0.2427, 0.3686, 0.7511], ["O", 0.6713, 0.9801, 0.6429], ["O", 0.2129, 0.587, 0.9586], ["O", 0.4302, 0.896, 0.6271], ["O", 0.1262, 0.9253, 0.6125], ["O", 0.3346, 0.8183, 0.5506], ["O", 0.7107, 0.9598, 0.8065], ["O", 0.2342, 0.6693, 0.743], ["O", 0.9354, 0.7596, 0.6711], ["O", 0.162, 0.5802, 0.8208], ["N", 0.6277, 0.6466, 0.4808], ["La", 0.4992, 0.9714, 0.9305], ["O", 0.7563, 0.2275, 0.5111], ["O", 0.8822, 0.2789, 0.6798], ["Hf", 0.6588, 0.2939, 0.5611], ["La", 0.4098, 0.3148, 0.8934], ["N", 0.0766, 0.8751, 0.7334], ["O", 0.8114, 0.8534, 0.479], ["Hf", 0.5452, 0.064, 0.8335], ["O", 0.2268, 0.8256, 0.676], ["Hf", 0.7457, 0.5077, 0.5076], ["La", 0.4304, 0.0284, 0.5309], ["O", 0.5411, 0.9003, 0.8623], ["O", 0.6692, 0.6567, 0.8806], ["O", 0.2457, 0.0265, 0.7327], ["O", 0.279, 0.6381, 0.6192], ["Hf", 0.8677, 0.6227, 0.5844], ["O", 0.0715, 0.7955, 0.9544], ["Hf", 0.2813, 0.815, 0.6102], ["O", 0.8388, 0.5103, 0.9439], ["O", 0.3534, 0.2971, 0.4935], ["Hf", 0.0735, 0.7062, 0.7078], ["Hf", 0.5943, 0.828, 0.6131], ["O", 0.9367, 0.6919, 0.8911], ["O", 0.8255, 0.539, 0.6457], ["Hf", 0.5566, 0.672, 0.7339], ["O", 0.0573, 0.3228, 0.6218], ["O", 0.5508, 0.6971, 0.7985], ["O", 0.5387, 0.258, 0.8295], ["Hf", 0.6713, 0.779, 0.8369], ["O", 0.591, 0.4073, 0.5143], ["La", 0.1384, 0.3811, 0.8233], ["O", 0.7792, 0.7677, 0.6115], ["Hf", 0.9388, 0.8776, 0.6175], ["O", 0.6886, 0.3017, 0.7641], ["O", 0.9798, 0.6467, 0.7549], ["O", 0.8655, 0.86, 0.981], ["La", 0.1674, 0.0985, 0.8974], ["O", 0.9924, 0.7576, 0.5748], ["O", 0.5842, 0.0582, 0.4821], ["O", 0.8647, 0.4232, 0.4704], ["O", 0.3725, 0.3832, 0.9718], ["Hf", 0.278, 0.507, 0.7162], ["O", 0.1993, 0.1395, 0.6585], ["Hf", 0.7109, 0.2977, 0.8313], ["O", 0.5306, 0.2134, 0.9483], ["N", 0.7193, 0.5828, 0.7289], ["La", 0.3891, 0.213, 0.6271], ["O", 0.9744, 0.9984, 0.8937], ["La", 0.5607, 0.9905, 0.7102], ["Hf", 0.2474, 0.7597, 0.9412], ["O", 0.9435, 0.2764, 0.9538], ["O", 0.4497, 0.8256, 0.7339], ["O", 0.7831, 0.8806, 0.8791], ["La", 0.7393, 0.2272, 0.9404], ["O", 0.4975, 0.0815, 0.7747], ["O", 0.4879, 0.185, 0.6898], ["Hf", 0.8471, 0.2408, 0.745], ["O", 0.9939, 0.9978, 0.5126], ["O", 0.7583, 0.4682, 0.8219], ["O", 0.9347, 0.3912, 0.7591], ["O", 0.4416, 0.8624, 0.4775], ["Hf", 0.1193, 0.0302, 0.7817], ["O", 0.8493, 0.644, 0.5223], ["Hf", 0.9148, 0.846, 0.9191], ["O", 0.1892, 0.3048, 0.8954], ["La", 0.046, 0.4458, 0.9312], ["O", 0.5878, 0.8802, 0.5497], ["O", 0.7137, 0.3719, 0.8902], ["O", 0.2766, 0.9533, 0.9469], ["La", 0.4803, 0.5477, 0.6349], ["O", 0.5054, 0.3759, 0.5893], ["O", 0.423, 0.7776, 0.9575], ["Hf", 0.8375, 0.5449, 0.7716], ["O", 0.1292, 0.1229, 0.9747], ["Hf", 0.8041, 0.1004, 0.6491], ["O", 0.7775, 0.2417, 0.6082], ["O", 0.5277, 0.677, 0.5804], ["Hf", 0.278, 0.8478, 0.7429], ["N", 0.7802, 0.4538, 0.5687], ["O", 0.221, 0.8796, 0.8018], ["O", 0.7111, 0.8218, 0.7213], ["Hf", 0.8858, 0.3838, 0.6225], ["O", 0.8648, 0.0155, 0.5895], ["N", 0.5876, 0.7044, 0.6638], ["La", 0.752, 0.0097, 0.5198], ["O", 0.5551, 0.152, 0.5706], ["O", 0.6921, 0.028, 0.9564], ["O", 0.0119, 0.1388, 0.7441], ["Hf", 0.1311, 0.9849, 0.6785], ["Hf", 0.8038, 0.5448, 0.88], ["O", 0.4121, 0.5718, 0.5027], ["O", 0.9714, 0.4571, 0.8675], ["Hf", 0.1724, 0.4869, 0.617], ["La", 0.0427, 0.7343, 0.8239], ["O", 0.2461, 0.7458, 0.8821], ["La", 0.4839, 0.2863, 0.752], ["O", 0.413, 0.0997, 0.8779], ["N", 0.1015, 0.6215, 0.4706], ["O", 0.9685, 0.9547, 0.8075], ["La", 0.1015, 0.2815, 0.695], ["O", 0.1532, 0.1476, 0.8258], ["O", 0.2729, 0.4177, 0.5723], ["O", 0.847, 0.188, 0.8103], ["O", 0.1502, 0.1489, 0.4845], ["O", 0.6984, 0.1305, 0.8696], ["Hf", 0.4092, 0.4157, 0.532], ["Hf", 0.7625, 0.684, 0.6785], ["La", 0.8728, 0.9265, 0.7375], ["O", 0.3538, 0.4482, 0.8443], ["N", 0.4519, 0.5307, 0.7187], ["O", 0.0088, 0.5244, 0.596], ["O", 0.2897, 0.401, 0.6604], ["O", 0.7585, 0.0972, 0.7135], ["La", 0.3541, 0.6392, 0.8316], ["Hf", 0.4834, 0.7396, 0.5214], ["O", 0.8234, 0.69, 0.8145], ["La", 0.9952, 0.7818, 0.5011], ["N", 0.9522, 0.0074, 0.6667]]}, "structure_after_r2scan": {"lattice_angstrom": [[11.336, 0.0, 0.0], [0.0, 11.336, 0.0], [0.0, 0.0, 31.782]], "sites_fractional": [["Ga", 0.0327, 0.0515, 0.4569], ["Ga", 0.2485, 0.2401, 0.4498], ["Ga", 0.9981, 0.5115, 0.4421], ["Ga", 0.2053, 0.701, 0.4357], ["Ga", 0.4997, 0.9728, 0.4379], ["Ga", 0.774, 0.2806, 0.4522], ["Ga", 0.5105, 0.5486, 0.4504], ["Ga", 0.7209, 0.7467, 0.4464], ["As", 0.1269, 0.3716, 0.4042], ["As", 0.3728, 0.1197, 0.4025], ["As", 0.1204, 0.8861, 0.4069], ["As", 0.3719, 0.624, 0.3981], ["As", 0.6185, 0.3819, 0.4079], ["As", 0.8806, 0.1344, 0.4079], ["As", 0.6282, 0.8683, 0.3936], ["As", 0.8639, 0.6314, 0.4002], ["Ga", 0.002, 0.2516, 0.358], ["Ga", 0.2484, 0.9995, 0.3577], ["Ga", 0.9967, 0.7553, 0.3589], ["Ga", 0.2468, 0.4929, 0.3564], ["Ga", 0.4999, 0.2506, 0.3598], ["Ga", 0.7566, 0.0055, 0.3577], ["Ga", 0.4962, 0.7482, 0.3536], ["Ga", 0.7446, 0.4972, 0.3583], ["As", 0.125, 0.125, 0.3121], ["As", 0.375, 0.375, 0.3121], ["As", 0.125, 0.625, 0.3121], ["As", 0.375, 0.875, 0.3121], ["As", 0.625, 0.125, 0.3121], ["As", 0.875, 0.375, 0.3121], ["As", 0.625, 0.625, 0.3121], ["As", 0.875, 0.875, 0.3121], ["Ga", 0.0, 0.0, 0.2675], ["Ga", 0.25, 0.25, 0.2675], ["Ga", 0.0, 0.5, 0.2675], ["Ga", 0.25, 0.75, 0.2675], ["Ga", 0.5, 0.0, 0.2675], ["Ga", 0.75, 0.25, 0.2675], ["Ga", 0.5, 0.5, 0.2675], ["Ga", 0.75, 0.75, 0.2675], ["As", 0.125, 0.375, 0.2229], ["As", 0.375, 0.125, 0.2229], ["As", 0.125, 0.875, 0.2229], ["As", 0.375, 0.625, 0.2229], ["As", 0.625, 0.375, 0.2229], ["As", 0.875, 0.125, 0.2229], ["As", 0.625, 0.875, 0.2229], ["As", 0.875, 0.625, 0.2229], ["Ga", 0.0, 0.25, 0.1783], ["Ga", 0.25, 0.0, 0.1783], ["Ga", 0.0, 0.75, 0.1783], ["Ga", 0.25, 0.5, 0.1783], ["Ga", 0.5, 0.25, 0.1783], ["Ga", 0.75, 0.0, 0.1783], ["Ga", 0.5, 0.75, 0.1783], ["Ga", 0.75, 0.5, 0.1783], ["As", 0.125, 0.125, 0.1338], ["As", 0.375, 0.375, 0.1338], ["As", 0.125, 0.625, 0.1338], ["As", 0.375, 0.875, 0.1338], ["As", 0.625, 0.125, 0.1338], ["As", 0.875, 0.375, 0.1338], ["As", 0.625, 0.625, 0.1338], ["As", 0.875, 0.875, 0.1338], ["Ga", 0.0003, 0.9997, 0.0908], ["Ga", 0.2502, 0.2495, 0.0876], ["Ga", 0.004, 0.4962, 0.0877], ["Ga", 0.2535, 0.747, 0.0902], ["Ga", 0.4998, 0.0003, 0.0882], ["Ga", 0.7492, 0.2501, 0.087], ["Ga", 0.5095, 0.4924, 0.0889], ["Ga", 0.7519, 0.7479, 0.0891], ["As", 0.1263, 0.372, 0.0403], ["As", 0.3771, 0.127, 0.0412], ["As", 0.134, 0.8821, 0.0467], ["As", 0.3804, 0.6184, 0.048], ["As", 0.6373, 0.38, 0.0375], ["As", 0.8719, 0.113, 0.0441], ["As", 0.6166, 0.8635, 0.045], ["As", 0.8839, 0.6289, 0.0433], ["Ga", 0.015, 0.2155, 0.0003], ["Ga", 0.23, 0.02, 0.9979], ["Ga", 0.9917, 0.7811, 0.0039], ["Ga", 0.2793, 0.491, 0.9998], ["Ga", 0.4753, 0.279, 0.9976], ["Ga", 0.7557, 0.9677, 0.0022], ["Ga", 0.5147, 0.7149, 0.9998], ["Ga", 0.7486, 0.5424, 0.9922], ["O", 0.2704, 0.1212, 0.5714], ["Hf", 0.8295, 0.0292, 0.8432], ["La", 0.0811, 0.1243, 0.5658], ["O", 0.106, 0.5401, 0.6772], ["O", 0.6249, 0.6265, 0.9749], ["O", 0.2315, 0.3724, 0.7488], ["O", 0.6528, 0.9842, 0.6403], ["O", 0.2124, 0.587, 0.9588], ["O", 0.4121, 0.9011, 0.6237], ["O", 0.1062, 0.9332, 0.6094], ["O", 0.3164, 0.8244, 0.5472], ["O", 0.7031, 0.9662, 0.8044], ["O", 0.2191, 0.6744, 0.7375], ["O", 0.9194, 0.7587, 0.6667], ["O", 0.1559, 0.5864, 0.817], ["N", 0.6185, 0.649, 0.4789], ["La", 0.4948, 0.9717, 0.9292], ["O", 0.7457, 0.2305, 0.5074], ["O", 0.8647, 0.2782, 0.6757], ["Hf", 0.6452, 0.297, 0.5575], ["La", 0.4077, 0.3184, 0.8934], ["N", 0.0575, 0.8734, 0.7317], ["O", 0.8019, 0.8574, 0.4771], ["Hf", 0.5376, 0.0698, 0.8325], ["O", 0.2073, 0.8333, 0.6727], ["Hf", 0.7374, 0.5074, 0.5037], ["La", 0.4142, 0.0359, 0.5277], ["O", 0.5355, 0.9057, 0.8604], ["O", 0.6749, 0.6561, 0.8756], ["O", 0.2287, 0.0283, 0.7296], ["O", 0.2575, 0.6464, 0.6158], ["Hf", 0.8524, 0.6261, 0.5809], ["O", 0.0667, 0.791, 0.9508], ["Hf", 0.262, 0.8225, 0.6073], ["O", 0.8402, 0.5144, 0.9448], ["O", 0.3464, 0.2974, 0.491], ["Hf", 0.0584, 0.7076, 0.703], ["Hf", 0.5757, 0.8323, 0.6104], ["O", 0.9292, 0.6958, 0.8838], ["O", 0.8053, 0.5413, 0.6412], ["Hf", 0.5427, 0.6775, 0.7316], ["O", 0.0418, 0.327, 0.6178], ["O", 0.54, 0.7022, 0.7964], ["O", 0.5333, 0.2645, 0.8285], ["Hf", 0.6667, 0.7822, 0.8335], ["O", 0.5787, 0.4114, 0.5103], ["La", 0.1397, 0.3842, 0.8242], ["O", 0.761, 0.7722, 0.6071], ["Hf", 0.9192, 0.8814, 0.6147], ["O", 0.6787, 0.3141, 0.7633], ["O", 0.9711, 0.6381, 0.7495], ["O", 0.8612, 0.8588, 0.9778], ["La", 0.1653, 0.0981, 0.8957], ["O", 0.9774, 0.7613, 0.5724], ["O", 0.572, 0.0599, 0.4788], ["O", 0.8621, 0.4225, 0.4676], ["O", 0.3728, 0.3846, 0.9716], ["Hf", 0.2652, 0.5106, 0.714], ["O", 0.1764, 0.1455, 0.6561], ["Hf", 0.706, 0.3044, 0.83], ["O", 0.527, 0.2129, 0.9477], ["N", 0.7038, 0.5842, 0.7248], ["La", 0.3696, 0.2214, 0.6264], ["O", 0.9711, 0.9966, 0.8908], ["La", 0.5426, 0.9977, 0.708], ["Hf", 0.2467, 0.7603, 0.9413], ["O", 0.9379, 0.2755, 0.9543], ["O", 0.4326, 0.8296, 0.7305], ["O", 0.7759, 0.8839, 0.877], ["La", 0.7352, 0.2278, 0.9399], ["O", 0.4869, 0.0872, 0.7739], ["O", 0.4693, 0.1935, 0.689], ["Hf", 0.8312, 0.2434, 0.7424], ["O", 0.9829, 0.0026, 0.5098], ["O", 0.7676, 0.4733, 0.8211], ["O", 0.9204, 0.3941, 0.7506], ["O", 0.4252, 0.8631, 0.4731], ["Hf", 0.1057, 0.0369, 0.7792], ["O", 0.8412, 0.6425, 0.5182], ["Hf", 0.9109, 0.8447, 0.9156], ["O", 0.1905, 0.3031, 0.8956], ["La", 0.0486, 0.4419, 0.9333], ["O", 0.5714, 0.8821, 0.5461], ["O", 0.7088, 0.3756, 0.8894], ["O", 0.2722, 0.9535, 0.9457], ["La", 0.4622, 0.5501, 0.6317], ["O", 0.4928, 0.3781, 0.5861], ["O", 0.4216, 0.7808, 0.9583], ["Hf", 0.8246, 0.5479, 0.7668], ["O", 0.1264, 0.124, 0.9737], ["Hf", 0.7868, 0.1051, 0.6471], ["O", 0.7618, 0.2451, 0.6044], ["O", 0.5057, 0.6817, 0.5777], ["Hf", 0.2612, 0.8515, 0.7397], ["N", 0.7676, 0.4553, 0.5645], ["O", 0.2059, 0.8831, 0.7989], ["O", 0.6901, 0.8241, 0.7176], ["Hf", 0.8691, 0.3866, 0.6191], ["O", 0.8493, 0.0214, 0.5866], ["N", 0.571, 0.7061, 0.6601], ["La", 0.737, 0.0136, 0.518], ["O", 0.5448, 0.1528, 0.5653], ["O", 0.6878, 0.0283, 0.9552], ["O", 0.9999, 0.1416, 0.7398], ["Hf", 0.1091, 0.9912, 0.6768], ["Hf", 0.8058, 0.5409, 0.8816], ["O", 0.3993, 0.5745, 0.4992], ["O", 0.9728, 0.4543, 0.87], ["Hf", 0.1567, 0.4925, 0.6136], ["La", 0.0304, 0.7409, 0.8152], ["O", 0.2558, 0.7474, 0.8827], ["La", 0.4707, 0.2945, 0.7522], ["O", 0.4057, 0.105, 0.8768], ["N", 0.0932, 0.6284, 0.4671], ["O", 0.9569, 0.9625, 0.8049], ["La", 0.0814, 0.2933, 0.6932], ["O", 0.1439, 0.1512, 0.8236], ["O", 0.2609, 0.4271, 0.5692], ["O", 0.8375, 0.1932, 0.8074], ["O", 0.1476, 0.1459, 0.4806], ["O", 0.6931, 0.1366, 0.8678], ["Hf", 0.3969, 0.4192, 0.5292], ["Hf", 0.7456, 0.6861, 0.6748], ["La", 0.8506, 0.9264, 0.7375], ["O", 0.3428, 0.4452, 0.8415], ["N", 0.4385, 0.5335, 0.7176], ["O", 0.9933, 0.5293, 0.5931], ["O", 0.2795, 0.4091, 0.657], ["O", 0.7393, 0.1028, 0.7114], ["La", 0.3463, 0.6414, 0.8299], ["Hf", 0.4666, 0.7448, 0.5188], ["O", 0.8107, 0.7143, 0.8016], ["La", 0.9854, 0.7858, 0.4996], ["N", 0.9303, 0.0069, 0.6646]]}, "definitions": "The barrier for holes is the channel's valence edge less the insulator's, and that for electrons is the insulator's conduction edge less the channel's. By our own rule, the glass's valence edge passes over one filled level for every 20 anions, which in oxides usually puts it 0.2 to 0.7 eV under the highest, and with nitrogen can put it further. Its conduction edge passes over up to as many empty levels that are spread over fewer than ten atoms.", "run_times": ["r²SCAN and HSE06 on the channel's crystal in our DFT code (8 atoms): 46 s on 16 vCPUs (Intel Xeon).", "melt, quench and vibrations of the glass with PET-MAD, 6 runs (95 atoms): 2,082 to 2,188 s each on 4 vCPUs (AMD EPYC).", "r²SCAN relaxation of the glass in our DFT code, 6 runs (95 atoms): 188 to 1,425 s each on 16 vCPUs (AMD EPYC, Intel Xeon).", "levels of the glass in our DFT code, once with HSE06 and twice with dielectric-dependent PBE0, 6 runs (95 atoms): 432 to 1,003 s each on 16 vCPUs (AMD EPYC, Intel Xeon).", "melt and quench of the insulator on the channel with PET-MAD, 10 runs (222 atoms): 527 to 1,521 s each on 16 vCPUs (AMD EPYC, Intel Xeon).", "r²SCAN relaxation of the stack in our DFT code, 10 runs (222 atoms): 292 to 665 s each on 16 vCPUs (AMD EPYC, Intel Xeon)."]}